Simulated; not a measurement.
{"material": "amorphous Ge₁₉Se₈₁", "nominal_atomic_percent": {"Ge": 19.0, "Se": 81.0}, "how_its_cells_were_made": "A learned potential (a NEP) cooled 6 melts of about 100 atoms (starting temperature 1200 K) at 0.7 K/ps, under 0.3 GPa, and another, PET-MAD, annealed them. VASP, in r²SCAN+rVV10 without spin, then relaxed each glass's atoms and volume at 0 K. The melts were cooled under a load, which was chosen to bring six trial glasses near their measured densities. So fast a quench leaves more disorder than a real glass has, and the composition may really crystallise or unmix.", "cells": 6, "density": {"method": "The volume that VASP's r²SCAN+rVV10 gave after the learned potential's quench.", "known_error": "It was about 4% under the measured density in 32 chalcogenide glasses and films.", "g_per_cm3": 4.17}, "thermal_conductivity": {"method": "Calculated by the harmonic theory of Allen and Feldman, in r²SCAN+rVV10 without spin, by our plane-wave PAW DFT code. That relaxed each cell's atoms again at its volume, to 0.003 eV/Å, and found its force constants by perturbation theory, at 300 eV and Γ. They were interpolated to 4×4×4 wavevectors, with the long-ranged forces of the Born charges. A mode's diffusivity sums its couplings to the others by the heat flux, and we gave that sum's delta function a Gaussian's standard deviation of 0.37 to 0.39 meV, which is four spacings of the lower half of the modes. The modes have Bose–Einstein statistics, and the structure is frozen at every temperature. Anharmonicity, the long free paths of sound waves, any electrons' heat and a film's interfaces are left out.", "known_error": "It usually reads low, and it failed its check on changes. For about 35 chalcogenide glasses and films at room temperature, it gave a median of about 0.75 of the measured value, and 0.6 to 1.15 for eight in ten. Most bulk selenides read about 0.7, as did Ge₂Sb₂Te₅, the best-measured film, while one laboratory's films and two Te-rich glasses mostly read high. It followed the changes among bulk Ge–Ga–Se glasses, but among like tellurides it did worse than assuming none. Other temperatures are unchecked, and many such glasses soften or crystallise below 600 K.", "numerical_tests": "In tests on about ten chalcogenide cells, another k-point moved the value at 300 K by up to 4%, and the recommended 500 eV by about 1% at most. Leaving out the Born charges' forces lowered it by 2 to 6%. VASP's force constants, with our own sum, gave 7% more in one cell. Twice the atoms moved GeSe₂'s by −1 ± 3%.", "cautions": ["Some of these results are doubtful; see the notes after them."], "at_300_k_w_per_m_k": 0.129, "its_standard_error_over_the_cells": 0.003, "by_cell_at_300_k_w_per_m_k": {"1": 0.142, "2": 0.123, "3": 0.136, "4": 0.125, "5": 0.127, "6": 0.122}, "thermal_diffusivity_at_300_k_mm2_per_s": 0.102, "by_temperature_w_per_m_k": {"100 K": 0.117, "150 K": 0.123, "200 K": 0.127, "250 K": 0.128, "300 K": 0.129, "400 K": 0.13, "500 K": 0.131, "600 K": 0.131}, "notes_on_the_results": {"cautions": ["In cell 6, some interpolated modes away from Γ are imaginary, and are left out."]}}, "minimum_thermal_conductivity": {"method": "Cahill and Pohl's formula, for comparison, with the speeds of sound from Voigt's averages of VASP's r²SCAN+rVV10 elastic constants. For those a learned potential proposed how the ions follow a strain.", "known_error": "It reads high. For about 35 chalcogenides, the value at 300 K was a median 1.3 times the measured one, and 1.1 to 2.1 for eight in ten. Such cells' Young's moduli average about 14% under the measured ones, so the speeds are probably a little low.", "longitudinal_and_transverse_speeds_km_per_s": [2.01, 1.06], "at_300_k_w_per_m_k": 0.23, "at_high_temperature_w_per_m_k": 0.23}, "thermodynamics": {"method": "Our harmonic sums over the same r²SCAN+rVV10 modes of our DFT code, at constant volume.", "known_error": "They weren't checked against measurements. They leave out anharmonicity, expansion, the glass transition and the configurational entropy.", "heat_capacity_j_per_g_k": {"100 K": 0.22, "150 K": 0.263, "200 K": 0.285, "250 K": 0.296, "300 K": 0.303, "400 K": 0.311, "500 K": 0.314, "600 K": 0.316}, "vibrational_entropy_at_300_k_j_per_k_and_mole_of_atoms": 41.7, "zero_point_energy_mev_per_atom": 27.1}, "vibrations": {"method": "Our sums over the same harmonic r²SCAN+rVV10 modes and Allen–Feldman diffusivities of our DFT code, with the cells pooled. A participation ratio is 1 where all atoms share a mode's energy equally.", "known_error": "They weren't checked against measurements. In four cells of various glasses, VASP's wavenumbers agreed within about 5 cm⁻¹ (root mean square). So small a cell describes the lowest band poorly, and overstates a localised mode's participation ratio.", "columns": ["per cent of the modes", "their mean diffusivity in mm²/s", "per cent of the conductivity at 300 K", "their mean participation ratio at Γ", "per cent of the infrared intensity at Γ, by the Born charges of every cell"], "by_wavenumber_per_cm": {"0 to 20": [3.6, 0.38, 14.1, 0.41, 0.1], "20 to 40": [9.5, 0.244, 24.0, 0.47, 0.5], "40 to 60": [10.4, 0.183, 19.7, 0.45, 1.1], "60 to 80": [10.3, 0.14, 14.8, 0.43, 1.7], "80 to 100": [9.6, 0.106, 10.3, 0.41, 2.2], "100 to 120": [9.1, 0.07, 6.4, 0.36, 3.1], "120 to 140": [6.3, 0.043, 2.7, 0.27, 1.7], "140 to 160": [1.6, 0.016, 0.2, 0.14, 0.3], "160 to 180": [0.1, 0.003, 0.0, 0.05, 0.0], "180 to 200": [4.9, 0.008, 0.4, 0.09, 2.1], "200 to 220": [2.3, 0.006, 0.1, 0.07, 1.5], "220 to 240": [4.4, 0.008, 0.3, 0.07, 8.4], "240 to 260": [8.1, 0.029, 2.2, 0.16, 34.9], "260 to 280": [10.1, 0.029, 2.7, 0.18, 20.8], "280 to 300": [6.1, 0.025, 1.3, 0.13, 12.9], "300 to 320": [3.7, 0.021, 0.7, 0.1, 8.4], "320 to 340": [0.1, 0.001, 0.0, 0.05, 0.4]}}, "dielectric_response": {"method": "Perturbation theory in r²SCAN+rVV10 by our DFT code, on one shifted k-point, with the ions' part from the harmonic modes at Γ. One soft mode can dominate that part in a cell, so these are medians over every cell.", "known_error": "These weren't checked against measurements, and defect levels in a quenched cell's gap can inflate them. In 99 chalcogenide cells the electronic constant was a median 6% above that of a method in VASP, and the static one 9%. In cell 3, the program warned that the k-points may be too few for this response.", "electronic_dielectric_constant": 6.48, "static_dielectric_constant": 8.38, "mean_born_charges_e": {"Ge": 2.35, "Se": -0.55}}, "run_times": ["r²SCAN+rVV10 relaxation, perturbation theory with a field and Allen–Feldman sums in our DFT code, 6 runs (100 atoms): 746 to 1,292 s each on 16 vCPUs (AMD EPYC)."]}